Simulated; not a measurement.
{"property": "hyperfine couplings of a paramagnetic defect, as ESR and ENDOR would see them", "host": "wurtzite GaN", "formula": "GaN", "defect": "Li on a site of Ga next to S on a site of N", "symbol": "Li_Ga–S_N", "charge": 1, "spin_S": "1", "method": "Every coupling is calculated by DFT, and not measured, in the plane-wave PAW program VASP 6.6.1 (a patched build), with the tensors as in Szász, Hornos, Marsman and Gali (Phys. Rev. B 88, 075202). Each is under its method's name: the screened hybrid HSE06; DD-PBE0, an unscreened hybrid with a share of 1/ε∞ = 0.184 of exact exchange (with ε∞ from r²SCAN in our DFT code); the meta-GGA r²SCAN; or the GGA PBEsol. With less exact exchange a trapped carrier tends to spread further. The cell has 156 sites, on r²SCAN's lattice from our DFT code, with the Γ point alone, a cutoff of 435 eV and the PAW files Ga_d_GW, Li_sv_GW, N and S_GW. The starting structure and the spin came from an earlier search over sites, shapes and spins, in r²SCAN and HSE06 in our DFT code. HSE06 relaxed it at that spin, aiming at forces under 0.05 eV/Å. Each method was then made self-consistent at that one structure and spin, from HSE06's orbitals. To show the one k-point's error, which is probably smaller in the hybrids, PBEsol was also run on a 2×2×2 Monkhorst–Pack mesh. The contact term includes VASP's perturbative term for the core's polarisation at N, which VASP finds with a GGA's potential in every method. It leaves out the frozen core's polarisation at Ga and S. No zero-field splitting is given, since this method can't give one for spins on heavier atoms or on separate anions. The calculation is scalar-relativistic, with no spin–orbit coupling, and so has no g shift and no orbital term. It has no vibrations either. Nuclear spins, moments and abundances are from EasySpin's table, after Stone (IAEA INDC(NDS)-0658 and 0650).", "lab_check": "For nuclei other than transition-metal guests' own, the method passed its check against 73 measured couplings of 45 centres: HSE06's median error in a coupling's size was 7%, with 65 within 30%. DD-PBE0's was 7%, r²SCAN's 10% and PBEsol's 19%. HSE06's median error in 16 measured quadrupole couplings' sizes was 8%, and 58 of 71 centres had the point group of their source's model. Signs weren't checked, and many of the measured values were read from abstracts or from others' tables. Another 8 measured centres have no finished calculation.", "known_error": "In tests in HSE06 on a few centres, the largest coupling of the atom with the most spin changed by up to 7% in a cell twice as large (5 centres, in SiC, AlN, Si₃N₄ and HfO₂), by up to 3% with a higher cutoff and finer grids (9 centres), and by under 1% when relaxed further (10). In the first two of those tests, weaker couplings changed by up to 11% and 6%. All of those were at the Γ point. For five more centres in smaller cells of InGaZnO₄, In₂O₃ and ZnO, three of them at a mean-value point, the higher cutoff and finer grids changed none by over 4%. In narrower gaps the spin reaches further, and the errors are larger: for Se⁺ in Si, in PBEsol, 512 sites on a mesh changed the nearest Si's coupling by about 20%, and a weaker one by over a factor of two. Each PAW file was tested on a few small radicals or free ions, against all-electron X2C in PySCF in the same functional, with the coupling's operator by our own code. Each isotope below has VASP's error in a for the worst test with s-like spin, and for the worst with pure p or d spin, whose a comes from polarisation alone, where there was such a test. Those errors are percentages of the all-electron HSE06 value, and a positive one lies on the side away from zero. With p or d spin, much of r²SCAN's and PBEsol's difference from HSE06 in a is this error in the core's treatment, so b and the atoms' spins compare the functionals more fairly. The field gradients weren't tested in that way. Quadrupole couplings of B, Zn, Ga, Ge and In may be somewhat off. Searching 61 defects again, with three times the random moves, found a lower state at 7 of their 183 stable charges (4%).", "definitions": "Couplings are for H = S·A·I, with the state's whole spin S, and include the sign of the isotope's magnetic moment. The isotropic part a is the contact term. The axial part b is half of the dipolar principal value of largest size, so an axial tensor has a + 2b along its axis and a − b across it. At g = 2, 28.0 MHz splits a line by 1 mT. Vzz is the electric field gradient's principal value of largest size, and η is |Vxx − Vyy|/|Vzz|. In the methods other than HSE06, b and Vzz are from the principal values whose axes lie nearest to HSE06's. An atom's spin is the net spin, in electrons, of all the space that is nearer to it than to any other atom, so a vacancy's is shared among its neighbours. The parts by angular momentum are those within its PAW sphere, which misses much of a diffuse orbital and can take in some of a neighbour's. Places are in Å from the defect's middle. They and the axes are in the Cartesian frame of the primitive cell below. A small v is a vacancy.", "notes": ["The quadrupole coupling of Li may be somewhat too large. "], "structure_in_HSE06": {"in_words": "One S lies 0.30 Å from a 4-fold site of N, with 3 Ga at 2.26 to 2.29 Å and 1 Li at 2.29 Å. One Li lies 0.64 Å from a 4-fold site of Ga, with 3 N at 1.88 to 2.13 Å, 1 S at 2.29 Å and 1 Ga at 2.69 Å. Those two atoms are 2.29 Å apart.", "atoms_as_element_x_y_z_spin": ["S 0.00 -0.07 1.14 0.08", "Li 0.00 0.07 -1.14 0.07", "N 0.00 1.95 -1.23 0.01", "N 1.79 -1.06 -1.23 0.77", "N -1.80 -1.06 -1.23 0.77", "Ga 1.77 -1.05 2.14 0.00", "Ga -1.78 -1.05 2.14 0.00", "Ga 0.00 2.00 2.11 0.01", "N 0.00 0.00 -3.71 0.01", "Ga 0.00 1.90 -3.11 0.00"]}, "spin_on_all_atoms_by_element": {"HSE06": {"Ga": -0.02, "Li": 0.07, "N": 1.88, "S": 0.08}, "DD-PBE0": {"Ga": -0.01, "Li": 0.06, "N": 1.87, "S": 0.08}, "r²SCAN": {"Ga": -0.03, "Li": 0.05, "N": 1.89, "S": 0.09}, "PBEsol": {"Ga": 0.02, "Li": 0.04, "N": 1.86, "S": 0.09}, "PBEsol on the mesh": {"Ga": 0.02, "Li": 0.05, "N": 1.84, "S": 0.09}}, "isotopes": {"³³S": {"I": "3/2", "γ/2π_MHz/T": 3.272, "Q_barn": -0.0678, "natural_abundance_percent": 0.76, "tests_on_radicals": {"with s-like spin": {"all_electron_a_in_HSE06_MHz": 230, "VASP's_error_percent": {"HSE06": 1, "r²SCAN": -3, "PBEsol": 3}}, "with pure p spin": {"all_electron_a_in_HSE06_MHz": 34.3, "VASP's_error_percent": {"HSE06": -1, "r²SCAN": -18, "PBEsol": 18}}, "VASP's_error_in_b_in_HSE06_percent": 0}}, "⁷Li": {"I": "3/2", "γ/2π_MHz/T": 16.548, "Q_barn": -0.04, "natural_abundance_percent": 92.41, "tests_on_radicals": {"with s-like spin": {"all_electron_a_in_HSE06_MHz": 385, "VASP's_error_percent": {"HSE06": -5, "r²SCAN": -7, "PBEsol": -4}}}}, "⁶⁹Ga": {"I": "3/2", "γ/2π_MHz/T": 10.248, "Q_barn": 0.171, "natural_abundance_percent": 60.108, "tests_on_radicals": {"with s-like spin": {"all_electron_a_in_HSE06_MHz": 1783, "VASP's_error_percent": {"HSE06": -1, "r²SCAN": -3, "PBEsol": 0}}, "with pure p spin": {"all_electron_a_in_HSE06_MHz": -310, "VASP's_error_percent": {"HSE06": 22, "r²SCAN": 31, "PBEsol": 5}}, "VASP's_error_in_b_in_HSE06_percent": -2}}, "¹⁴N": {"I": "1", "γ/2π_MHz/T": 3.078, "Q_barn": 0.02044, "natural_abundance_percent": 99.632, "tests_on_radicals": {"with s-like spin": {"all_electron_a_in_HSE06_MHz": 127, "VASP's_error_percent": {"HSE06": 2, "r²SCAN": 13, "PBEsol": 5}}, "with pure p spin": {"all_electron_a_in_HSE06_MHz": 26.2, "VASP's_error_percent": {"HSE06": 6, "r²SCAN": 67, "PBEsol": 22}}, "VASP's_error_in_b_in_HSE06_percent": 3}}}, "about_the_shells": "No symmetry was imposed on the runs. The approximate point group has those of the crystal's operations that keep the nearby atoms within 0.07 Å (0.2 Å in a flexible network, if its bonds match), and the main spins and their couplings within 15%, in HSE06 or on a mesh if one was run. Spins and tensors are averaged over it, since the supercell and its k-point often have less symmetry than the defect. Where they split like nuclei by more than that, the group found is too low. A shell is the nuclei of one element that lie about as far from the defect's middle and whose principal values match within about 5% of the largest, by symmetry or by chance. Its values are their mean, and its place, neighbours and axis are those of one of them. Only the defect's own atoms, those with the most spin and the most strongly coupled are given, and none that lies nearly as close to the defect's image in the next cell. The values are for one frozen structure, whose spin can be gathered on fewer atoms than ESR finds. A real centre that hops or tunnels between like distortions shows their average, and one on another of the host's sites may differ.", "approximate_point_group": "Cs", "shells": [{"nucleus": "³³S", "count": 1, "role": "the defect's own", "place_Å": "0.00 -0.07 1.14", "from_the_nearest_atom_with_the_most_spin_Å": 3.13, "neighbours": "3 Ga at 2.26 to 2.29 Å and 1 Li at 2.29 Å", "spin_on_each_atom": {"HSE06": 0.077, "DD-PBE0": 0.084, "r²SCAN": 0.085, "PBEsol": 0.086, "PBEsol on the mesh": 0.091}, "spin_in_its_sphere_in_HSE06": {"s": 0.007, "p": 0.053, "d": 0.001}, "isotropic_a_MHz": {"HSE06": 16.1, "DD-PBE0": 15.4, "r²SCAN": 16.5, "PBEsol": 9.96, "PBEsol on the mesh": 11.8}, "axial_b_MHz": {"HSE06": 2.99, "DD-PBE0": 3.19, "r²SCAN": 3.05, "PBEsol": 2.74, "PBEsol on the mesh": 2.85}, "principal_values_in_HSE06_MHz": [22.1, 14.6, 11.6], "axis_of_b_in_HSE06": "0.00 0.32 0.95", "quadrupole_coupling_eQVzz/h_MHz": {"HSE06": 4.6, "DD-PBE0": 4.71, "r²SCAN": 4.99, "PBEsol": 6.23, "PBEsol on the mesh": 5.36}, "η_in_HSE06": 0.15}, {"nucleus": "⁷Li", "count": 1, "role": "the defect's own", "caution": "Some of these results are doubtful; see the notes after them.", "place_Å": "0.00 0.07 -1.14", "from_the_nearest_atom_with_the_most_spin_Å": 2.12, "neighbours": "3 N at 1.88 to 2.13 Å, 1 S at 2.29 Å and 1 Ga at 2.69 Å", "spin_on_each_atom": {"HSE06": 0.066, "DD-PBE0": 0.062, "r²SCAN": 0.053, "PBEsol": 0.042, "PBEsol on the mesh": 0.048}, "spin_in_its_sphere_in_HSE06": {"s": 0.002, "p": 0.007}, "isotropic_a_MHz": {"HSE06": 9.96, "DD-PBE0": 8.99, "PBEsol": 1.54, "PBEsol on the mesh": 3.65}, "axial_b_MHz": {"HSE06": 2.08, "DD-PBE0": 1.96, "r²SCAN": 1.81, "PBEsol": 1.22, "PBEsol on the mesh": 1.27}, "principal_values_in_HSE06_MHz": [14.1, 9.36, 6.4], "axis_of_b_in_HSE06": "1.00 0.00 0.00", "quadrupole_coupling_eQVzz/h_MHz": {"HSE06": 0.3, "DD-PBE0": 0.3, "r²SCAN": 0.28, "PBEsol": 0.26, "PBEsol on the mesh": 0.25}, "η_in_HSE06": 0.02, "notes_on_the_results": {"caution": ["Between the one k-point and the mesh, PBEsol differs by over a third in this shell's largest hyperfine coupling, so every method is rough there."]}}, {"nucleus": "⁶⁹Ga", "count": 4, "place_Å": "1.60 -2.85 -0.48", "from_the_nearest_atom_with_the_most_spin_Å": 1.94, "neighbours": "4 N at 1.93 to 1.94 Å", "spin_on_each_atom": {"HSE06": -0.007, "DD-PBE0": -0.006, "r²SCAN": -0.008, "PBEsol": -0.002, "PBEsol on the mesh": -0.002}, "spin_in_its_sphere_in_HSE06": {"s": -0.006, "p": -0.011, "d": 0.009}, "isotropic_a_MHz": {"HSE06": -51.0, "DD-PBE0": -49.1, "r²SCAN": -51.5, "PBEsol": -37.6, "PBEsol on the mesh": -38.1}, "axial_b_MHz": {"HSE06": 0.5, "DD-PBE0": 0.67, "r²SCAN": 0.86, "PBEsol": 1.02, "PBEsol on the mesh": 1.05}, "principal_values_in_HSE06_MHz": [-51.9, -51.2, -50.0], "axis_of_b_in_HSE06": "0.78 -0.62 -0.12", "quadrupole_coupling_eQVzz/h_MHz": {"HSE06": 12.0, "DD-PBE0": 11.5, "r²SCAN": 10.3, "PBEsol": 8.03, "PBEsol on the mesh": 8.38}, "η_in_HSE06": 0.54}, {"nucleus": "⁶⁹Ga", "count": 2, "place_Å": "1.61 -0.95 -3.19", "from_the_nearest_atom_with_the_most_spin_Å": 1.98, "neighbours": "4 N at 1.92 to 1.98 Å", "spin_on_each_atom": {"HSE06": -0.001, "DD-PBE0": 0.0, "r²SCAN": -0.002, "PBEsol": 0.003, "PBEsol on the mesh": 0.003}, "spin_in_its_sphere_in_HSE06": {"s": -0.005, "p": -0.005, "d": 0.011}, "isotropic_a_MHz": {"HSE06": -49.7, "DD-PBE0": -48.8, "r²SCAN": -53.2, "PBEsol": -35.9, "PBEsol on the mesh": -36.2}, "axial_b_MHz": {"HSE06": 2.16, "DD-PBE0": 2.11, "r²SCAN": 1.7, "PBEsol": 1.42, "PBEsol on the mesh": 1.54}, "principal_values_in_HSE06_MHz": [-52.1, -51.7, -45.4], "axis_of_b_in_HSE06": "0.37 -0.21 0.90", "quadrupole_coupling_eQVzz/h_MHz": {"HSE06": 22.5, "DD-PBE0": 21.4, "r²SCAN": 19.5, "PBEsol": 14.4, "PBEsol on the mesh": 15.3}, "η_in_HSE06": 0.14}, {"nucleus": "¹⁴N", "count": 2, "role": "the one with the most spin in HSE06", "place_Å": "1.79 -1.06 -1.23", "neighbours": "3 Ga at 1.94 to 1.98 Å and 1 Li at 2.12 Å", "spin_on_each_atom": {"HSE06": 0.766, "DD-PBE0": 0.73, "r²SCAN": 0.683, "PBEsol": 0.488, "PBEsol on the mesh": 0.518}, "spin_in_its_sphere_in_HSE06": {"s": 0.019, "p": 0.512}, "isotropic_a_MHz": {"HSE06": 13.4, "DD-PBE0": 11.9, "r²SCAN": 23.1, "PBEsol": 6.95, "PBEsol on the mesh": 7.32}, "core's_part_of_a_in_HSE06_MHz": -18.3, "axial_b_MHz": {"HSE06": 18.0, "DD-PBE0": 17.2, "r²SCAN": 16.3, "PBEsol": 10.9, "PBEsol on the mesh": 11.7}, "principal_values_in_HSE06_MHz": [49.3, -4.75, -4.46], "axis_of_b_in_HSE06": "0.79 -0.45 -0.42", "quadrupole_coupling_eQVzz/h_MHz": {"HSE06": 4.31, "DD-PBE0": 3.99, "r²SCAN": 3.46, "PBEsol": 1.55, "PBEsol on the mesh": 1.85}, "η_in_HSE06": 0.05}, {"nucleus": "⁶⁹Ga", "count": 1, "place_Å": "0.00 2.00 2.11", "from_the_nearest_atom_with_the_most_spin_Å": 4.87, "neighbours": "3 N at 1.91 to 1.93 Å and 1 S at 2.29 Å", "spin_on_each_atom": {"HSE06": 0.005, "DD-PBE0": 0.005, "r²SCAN": 0.004, "PBEsol": 0.005, "PBEsol on the mesh": 0.006}, "spin_in_its_sphere_in_HSE06": {"p": 0.002, "d": 0.002}, "isotropic_a_MHz": {"HSE06": -4.46, "DD-PBE0": -5.54, "r²SCAN": -7.57, "PBEsol": -7.75, "PBEsol on the mesh": -6.69}, "axial_b_MHz": {"HSE06": 1.15, "DD-PBE0": 1.22, "r²SCAN": 1.14, "PBEsol": 1.22, "PBEsol on the mesh": 1.33}, "principal_values_in_HSE06_MHz": [-5.65, -5.56, -2.16], "axis_of_b_in_HSE06": "0.00 0.95 0.32", "quadrupole_coupling_eQVzz/h_MHz": {"HSE06": 36.6, "DD-PBE0": 36.3, "r²SCAN": 34.8, "PBEsol": 33.0, "PBEsol on the mesh": 33.5}, "η_in_HSE06": 0.27}, {"nucleus": "⁶⁹Ga", "count": 2, "place_Å": "-4.79 -2.78 -0.51", "from_the_nearest_atom_with_the_most_spin_Å": 3.53, "neighbours": "4 N at 1.94 to 1.95 Å", "spin_on_each_atom": {"HSE06": -0.002, "DD-PBE0": -0.002, "r²SCAN": -0.002, "PBEsol": -0.001, "PBEsol on the mesh": -0.001}, "spin_in_its_sphere_in_HSE06": {"s": -0.001, "p": -0.001}, "isotropic_a_MHz": {"HSE06": -5.21, "DD-PBE0": -5.71, "r²SCAN": -7.75, "PBEsol": -8.18, "PBEsol on the mesh": -7.66}, "axial_b_MHz": {"HSE06": 0.26, "DD-PBE0": 0.26, "r²SCAN": 0.3, "PBEsol": 0.29, "PBEsol on the mesh": 0.28}, "principal_values_in_HSE06_MHz": [-5.54, -5.4, -4.69], "axis_of_b_in_HSE06": "0.87 0.46 -0.19", "quadrupole_coupling_eQVzz/h_MHz": {"HSE06": 2.04, "DD-PBE0": 1.99, "r²SCAN": 1.97, "PBEsol": 1.86, "PBEsol on the mesh": 1.93}, "η_in_HSE06": 0.98}, {"nucleus": "¹⁴N", "count": 2, "place_Å": "4.79 -0.95 -1.15", "from_the_nearest_atom_with_the_most_spin_Å": 3.0, "neighbours": "4 Ga at 1.94 to 1.96 Å", "spin_on_each_atom": {"HSE06": 0.043, "DD-PBE0": 0.046, "r²SCAN": 0.05, "PBEsol": 0.052, "PBEsol on the mesh": 0.054}, "spin_in_its_sphere_in_HSE06": {"s": 0.002, "p": 0.032}, "isotropic_a_MHz": {"HSE06": 1.61, "DD-PBE0": 1.41, "r²SCAN": 1.97, "PBEsol": 0.98, "PBEsol on the mesh": 1.03}, "core's_part_of_a_in_HSE06_MHz": -1.18, "axial_b_MHz": {"HSE06": 1.23, "DD-PBE0": 1.33, "r²SCAN": 1.41, "PBEsol": 1.32, "PBEsol on the mesh": 1.38}, "principal_values_in_HSE06_MHz": [4.07, 0.39, 0.37], "axis_of_b_in_HSE06": "0.98 -0.16 -0.09", "quadrupole_coupling_eQVzz/h_MHz": {"HSE06": 0.2, "DD-PBE0": 0.23, "r²SCAN": 0.24, "PBEsol": 0.22, "PBEsol on the mesh": 0.22}, "η_in_HSE06": 0.56}], "agreement_between_methods": {"about": "Each is against HSE06. The overlap is 1 − Σ|s − s′|/Σ(|s| + |s′|) over all atoms, and is 1 where their spins are the same. The counts and the mean are over the shells above that have a principal value of 5 MHz or more in HSE06, and the mean is of the changes' sizes, in the principal value whose axis lies nearest to that of HSE06's largest.", "DD-PBE0": {"overlap_of_the_atoms'_spins": 0.96, "shells_with_the_same_sign_of_a": "7 of 7", "same_strongest_shell": true, "mean_change_in_the_largest_principal_value_percent": 7}, "r²SCAN": {"overlap_of_the_atoms'_spins": 0.91, "shells_with_the_same_sign_of_a": "6 of 6", "same_strongest_shell": false, "mean_change_in_the_largest_principal_value_percent": 21}, "PBEsol": {"overlap_of_the_atoms'_spins": 0.72, "shells_with_the_same_sign_of_a": "7 of 7", "same_strongest_shell": false, "mean_change_in_the_largest_principal_value_percent": 44}}, "host_crystal": {"space_group": "P6_3mc", "primitive_cell_Å": ["3.1839 0.0000 0.0000", "-1.5920 2.7574 0.0000", "0.0000 0.0000 5.1846"], "supercell_matrix": [[3, -1, 1], [-2, -3, 2], [1, -2, -2]], "nearest_image_Å": 12.6}, "run_times": ["a rough start in PBEsol or PBEsol+U, an HSE06 relaxation, and the couplings in HSE06 and then in the three other methods, and in PBEsol on a mesh, in VASP (156 atoms): 6,868 s on 32 vCPUs (AMD EPYC)."]}